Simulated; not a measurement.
{"formula": "Mg4SnGe", "space_group": "R-3m", "property": "Seebeck coefficient against doping and temperature", "of": {"carriers": "electrons"}, "method": {"name": "Boltzmann equation at a constant relaxation time, on HSE06's bands with spin–orbit coupling, as our own script fitted them to its levels and r²SCAN's", "program": "The DFT code and BoltzTraP2 26.3.1", "known_error": "In our tests on five undoped semimetals at 300 K, it had the wrong sign in two, and missed the measured coefficients by 8 to 79 μV/K, while it gave another, Fe₂VAl, a false gap of about 1 eV. In later tests with the DFT code on ScAs and WSi₂, whose bands overlap by over 1 eV, it had the right signs, and missed their small coefficients by up to 7 μV/K. In our tests on 16 doped crystals with gaps under 1 eV in r²SCAN, it missed 66 measured coefficients by 20 μV/K in the median, and nine in ten by under 70."}, "notes": ["BoltzTraP2 interpolated the bands from 474 k-points that symmetry leaves distinct, and misses further points near the edges by about 1 meV.", "Each mass is that of one parabolic band with as many electrons and the same conductivity or Seebeck coefficient. Those are of the electrons alone, and count the undoped crystal's own among them.", "The values without an axis are for grains of all orientations side by side.", "While one sign of carrier conducts, the coefficient depends on how the relaxation time changes with energy, and not on its length. The second set of values has scattering in proportion to the density of states, which in doped crystals missed measurements by more, nearly always falling short, and sometimes had the wrong sign.", "Doping only moves the Fermi level in the static crystal's bands, which is crude at 10²¹ per cm³. Phonon drag and polarons are left out, and whether the crystal can be so doped or so heated isn't calculated.", "The remaining notes are on the crystal's structure and ground state.", "With spin–orbit coupling a gap in r²SCAN is usually too narrow, so it needn't be nearer the real one than the gap without."], "caution": "Some of these results are doubtful; see the notes after them.", "values": {"net_doping_per_cm3": [1e+18, 1e+19, 1e+20, 1e+21], "seebeck_coefficient_microvolt_per_K": {"300 K": [-260, -244, -106, -42], "600 K": [-89, -207, -194, -80], "900 K": [-88, -129, -232, -112]}, "seebeck_coefficient_with_scattering_by_density_of_states_microvolt_per_K": {"300 K": [-62, -172, -51, -26], "600 K": [24, -60, -108, -48], "900 K": [-2, -23, -121, -69]}, "seebeck_coefficient_by_axis_microvolt_per_K": {"a": {"300 K": [-241, -245, -103, -41], "600 K": [-68, -191, -188, -79], "900 K": [-69, -110, -223, -111]}, "c": {"300 K": [-337, -243, -115, -45], "600 K": [-180, -268, -214, -85], "900 K": [-157, -195, -258, -116]}}, "conductivity_over_relaxation_time_1e18_per_ohm_m_s": {"300 K": [0.16, 1.0, 9.5, 97], "600 K": [1.3, 1.7, 9.6, 97], "900 K": [4.2, 4.4, 10, 97]}, "conductivity_over_relaxation_time_by_axis_1e18_per_ohm_m_s": {"a": {"300 K": [0.2, 1.2, 11, 100], "600 K": [1.6, 2.0, 11, 100], "900 K": [4.9, 5.1, 12, 100]}, "c": {"300 K": [0.099, 0.69, 6.3, 87], "600 K": [0.75, 1.1, 6.9, 86], "900 K": [2.7, 2.9, 8.0, 86]}}, "undoped_seebeck_coefficient_microvolt_per_K": {"300 K": -51, "600 K": -71, "900 K": -83}, "undoped_seebeck_coefficient_with_scattering_by_density_of_states_microvolt_per_K": {"300 K": 118, "600 K": 33, "900 K": 1}, "undoped_seebeck_coefficient_by_axis_microvolt_per_K": {"a": {"300 K": -19, "600 K": -50, "900 K": -64}, "c": {"300 K": -216, "600 K": -163, "900 K": -152}}, "undoped_conductivity_over_relaxation_time_1e18_per_ohm_m_s": {"300 K": 0.13, "600 K": 1.3, "900 K": 4.1}, "undoped_conductivity_over_relaxation_time_by_axis_1e18_per_ohm_m_s": {"a": {"300 K": 0.16, "600 K": 1.6, "900 K": 4.9}, "c": {"300 K": 0.06, "600 K": 0.72, "900 K": 2.7}}, "undoped_carriers_of_each_sign_per_cm3": {"300 K": 5.9e+17, "600 K": 7.3e+18, "900 K": 2.5e+19}, "fermi_level_above_the_conduction_band_bottom_eV": {"300 K": [-0.06, 0.0, 0.11, 0.36], "600 K": [-0.08, -0.05, 0.08, 0.35], "900 K": [-0.09, -0.08, 0.03, 0.33]}, "conductivity_mass_in_electron_masses": {"300 K": [0.27, 0.27, 0.3, 0.29], "600 K": [0.29, 0.29, 0.3, 0.29], "900 K": [0.29, 0.29, 0.3, 0.29]}, "seebeck_mass_in_electron_masses": {"300 K": [0.65, 0.66, 0.83, 1.4], "600 K": [0.87, 0.88, 1.0, 1.4], "900 K": [1.1, 1.1, 1.1, 1.4]}, "highest_power_factor_over_relaxation_time_1e10_W_per_m_K2_s": {"300 K": 18, "600 K": 63, "900 K": 120}, "doping_at_that_power_factor_per_cm3": {"300 K": 6e+20, "600 K": 8e+20, "900 K": 1e+21}, "seebeck_coefficient_at_that_power_factor_microvolt_per_K": {"300 K": -55, "600 K": -89, "900 K": -112}, "with_a_coefficient_of_at_least_100_microvolt_per_K": {"highest_power_factor_over_relaxation_time_1e10_W_per_m_K2_s": {"300 K": 11, "600 K": 62}, "doping_at_that_power_factor_per_cm3": {"300 K": 1e+20, "600 K": 6e+20}, "seebeck_coefficient_at_that_power_factor_microvolt_per_K": {"300 K": -100, "600 K": -101}}, "gap_of_these_bands_eV": 0.13}, "structure": {"cell": {"a": 4.647, "c": 22.73}, "sites": [["Mg", "6c", 0, 0, 0.1279], ["Mg", "6c", 0, 0, 0.3785], ["Sn", "3a", 0, 0, 0], ["Ge", "3b", 0, 0, 0.5]], "relaxed_in": "r²SCAN", "starting_structure": "a calculated one from the Alexandria database"}, "ground_state": {"method": "r²SCAN", "program": "dft", "energy_above_hull_meV_per_atom": 18, "magnetic_order": "none"}, "notes_on_the_results": {"notes": ["The bands are r²SCAN's, corrected by a fit to HSE06's own levels at 56 k-points. Near the edges the fit misses a point that is left out of it by about 2 meV, on average.", "The bands have a gap of 0.13 eV, against a gap of 0.07 eV in r²SCAN with spin–orbit coupling. A narrow gap or an overlap can change much with the method, and these results with it.", "Within 0.3 eV of their bottom, the conduction bands have minima at the zone-boundary point k = (0, 0.5, 1) (3 valleys) and at the zone-boundary point k = (0, 0.5, 1) (3 valleys, 0.18 eV higher). Here k is in the reciprocal axes of the conventional cell. Valleys with a barrier of under 15 meV between them count as one.", "The undoped crystal's own electrons and holes change the coefficient by 10 μV/K or more up to 10¹⁸ per cm³ at 300 K, up to 10¹⁹ at 600 K and up to 10²⁰ at 900 K, and the second set's often at heavier doping and lower temperature too. Those values hang on the gap, and on giving electrons and holes the same relaxation time.", "The undoped values hang on the gap, and the coefficient above all on the assumption that electrons and holes have the same relaxation time. At 300, 600 and 900 K the two sets disagree even in its sign, so the bands alone don't settle it.", "The highest power factor is sought among the dopings of 10¹⁷ to 10²¹ per cm³ that give the coefficient the carriers' own sign, and leave the Fermi level within 0.5 eV of the gap. At 900 K it is still rising at one of those limits. At 300 and 600 K its coefficient is under 100 μV/K in size, so the carriers' own conduction of heat would leave a poor thermoelectric.", "The remaining notes are on the crystal's structure and ground state.", "In r²SCAN, a gap as narrow as this crystal's is often half the real one, or less."]}, "run_times": {"this_property": ["r²SCAN+SOC single point with band energies, 7 runs (6 atoms, 196 k-points): from 8 s (bands at 35 k-points) to 21 s (bands at 111 k-points) on 16 vCPUs (Intel Xeon), summing to 94 s.", "r²SCAN+SOC single point with band energies (6 atoms, 196 k-points, bands at 8 k-points): 15 s on 4 vCPUs (Intel Xeon).", "Gaussian-process model of a hybrid's correction to the bands, 3 runs: 1 to 2 s each on 4 vCPUs (AMD EPYC), summing to 4 s.", "HSE06+SOC single point with band energies, 2 runs (6 atoms, 32 k-points, light settings): 1.9 min (bands at 28 k-points) and 1.9 min (bands at 20 k-points) on 16 vCPUs (Intel Xeon).", "BoltzTraP2, band interpolation and Boltzmann transport (6 atoms, 7 bands, 474 irreducible k-points): 14 s on 4 vCPUs (AMD EPYC).", "BoltzTraP2, band interpolation and search for valleys (6 atoms, 7 bands, 474 irreducible k-points): 14 s on 4 vCPUs (AMD EPYC).", "Together these used 87 vCPU-minutes."]}}